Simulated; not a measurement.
{"film": "amorphous In–Ga oxide (In:Ga = 1:2)", "defect": "one added H", "series": "Added H atoms in amorphous In–Ga oxide (In:Ga = 1:2), from site to site", "method": "Plane-wave PAW DFT in our DFT code, at the one k-point (¼, ¼, ¼) and at the film's own fixed lattice. r²SCAN found the structures, with the middle of a smooth cutoff at 330 eV in the searches and then at 540 eV. HSE06, DD-PBE0 and HISS are single points at those structures, at 510 eV. DD-PBE0 has 1/ε∞ = 0.284 of exact exchange, by the film's calculated ε∞, and HISS is a double range-separated hybrid. An even number of electrons was relaxed without spin, and then tested for a lower magnetic state in r²SCAN, but in the hybrids only at saddles with a narrow gap. \"HSE06, relaxed\" is no single point, but has each structure converged again in HSE06. At each charge DFT relaxed starting structures about the site, and for a full shell that stayed there a learned potential proposed more. The lowest form at the site was taken, which needn't be the lowest in the cell. Where hops were searched, it then settled, step by step, into any lower minimum that it reaches with its electrons kept, either over less than 0.2 eV or, if that minimum is no hop away, by a way no higher than its lowest hop. Values are for the settled form unless they say otherwise. H was searched throughout one sphere, of radius 3.5 Å about an O, so its forms lie at different places. At +1 it's a hydroxyl. At −1 it was searched as H⁻ on metal, and separately as a hydroxyl beside two electrons that metals trap within 4.2 Å of the H, and a level takes the lower of those in each method unless it says otherwise. That second search mostly began by drawing two metals together as the O between them made way. It had no learned potential, hops or settling, so how fast its form arises is unknown, and charge 0 wasn't started from it. A formation energy has the Fermi level at the conduction edge, counts O from ½O₂ and H from ½H₂ at rest, and has Kumagai and Oba's correction for a charge's images. A level (q/q′) is the Fermi level at which those charges tie. Levels are counted from the same method's conduction edge in the perfect cell, with its atoms at rest, so a negative one is in the gap and a positive one in the band. That edge is at Γ, from a 2×2×2 mesh. Electrons that spread over more than a quarter of the atoms are the band's, and give no value. Atoms' shares and charges, lengths and harmonic wavenumbers are r²SCAN's. A free energy adds the ideal gas and three modes for each atom that comes or goes, and no other change in the film's vibrations or edges. To see whether the glass itself had relaxed, each full shell's form was undone, with any missing O put back in the best of up to 25 holes. A form one hop away wasn't, and may include such a gain. It's the end of one of the lowest few hops, and others may end lower. In, Ga and Zn count as bonded to O within 2.65, 2.35 and 2.5 Å, and to H within 2.45, 2.2 and 2.25. A bond to O is broken or made if it passes that by 0.15 Å on both sides. Coordinates are in Å from the O, the vacant site, the H or the middle of two H.", "film's_making": "The film is modelled by 8 cubic, periodic and stoichiometric cells of 180 atoms, with no surface and no hydrogen of their own. A learned potential cooled each from a melt, at 10 K/ps from 1,900 to 700 K, at no pressure. r²SCAN relaxed the cells to zero pressure, though a cube keeps a shear stress of about 1 GPa, and aged them: it put a vacancy (neutral, and +2) or a proton at each O, or a hydride beside each metal atom, relaxed, undid that and relaxed again, and kept any form that was over 0.04 eV lower with no O–O or metal–metal bond. A wider search can still find lower ones. A sputtered or ALD film isn't made so, and its structure may differ.", "known_errors": "At 34 sites r²SCAN's search was repeated with twice the effort and another seed. Of their 60 forms, 49 kept their energy within 0.05 eV. Seven came out lower, by up to 0.4 eV (about 30% of r²SCAN's gap), and four higher, by up to 0.75. Forms in five compositions were relaxed again in cells eight times as large, in r²SCAN at the lower cutoff and with no new search. Some bare vacancies then gave their electrons to the band, and fell by 0.4 to 1.5 eV (30% of r²SCAN's gap or more), so the small cell can hold forms that a film wouldn't. They were all three neutral ones whose filled level lay within 0.3 eV of the conduction edge, three of 13 from there to 0.7, and seven of nine at +1 within 0.6, but none of 13 deeper forms. With electrons kept at the defect, 39 levels moved by 0.05 eV (root mean square; 4% of that gap), and 81 formation energies by 0.06, but 20 others, in which more than five atoms move over 0.5 Å, by 0.18 (15%). At the same structures, 16 r²SCAN levels differed in VASP by 0.04 eV, and 40 formation energies by 0.07 (root mean squares; 3 and 5% of the gap). From each method's conduction edge, 29 levels lay on average 0.57 eV higher in r²SCAN than in the RPA with G₀W₀'s edge, and 0.40 higher in HSE06 (19 and 14% of G₀W₀'s gap). DD-PBE0's and HISS's differed from the RPA's by 2 and 5% of it (root mean squares), though their gaps are 17% wider. Those tests were made before the hydroxyl was searched at −1. With about twice the starts its energy stayed within 0.05 eV at 17 of 24 sites, fell at six, by up to 0.3 eV (about 25% of r²SCAN's gap), and rose at one, by 0.4. A site then also starts from the whole cell's other minima, which lowered about one in eight, by a median of 0.3 eV and up to 1.2. Others may be missed by as much. In cells eight times as large, 20 forms with two electrons trapped beside one H were relaxed again too. Five of the nine whose filled level lay over r²SCAN's conduction edge or within 0.3 eV of it gave them to the band, but none of 11 deeper ones. With their electrons kept, their levels moved by 0.05 eV (root mean square; 3% of r²SCAN's gap). With the hydroxyl, 13 r²SCAN levels differed in VASP by 0.02 eV (2% of the gap), and 11 lay on average 0.57 eV over the RPA's, HSE06's 0.36 over, DD-PBE0's 0.04 under and HISS's 0.06 over (19, 12, 1 and 2% of G₀W₀'s gap). The correction for images puts its whole charge at the H, which by a model of two point charges lowers its level by about 0.02 eV.", "lab_check": "We found no measured thermodynamic level or formation energy of this defect in an amorphous film, so those and their trends with composition are unchecked. r²SCAN and HSE06 make H a shallow donor in crystalline ZnO, In₂O₃ and β-Ga₂O₃, as H or muonium is observed to be, while DD-PBE0 and HISS put its (+1/−1) level 0.3 eV under β-Ga₂O₃'s conduction edge. In dense amorphous InGaZnO₄ each method makes the lowest H⁺ stabler than the lowest H⁻ up to the conduction edge, in all eight cells, and in HSE06 no neutral atom was stable at any of 58 sites, as measured carriers and muons imply. A hydroxyl beside two trapped electrons, which was searched after that check, is stabler than the cell's lowest H⁺ at the edge in one of them in DD-PBE0 and HISS, and in none in r²SCAN or HSE06. With no bar set, H⁻'s filled level there (at the 50 or so sites where it stood out from the valence band) was on average 27% shallower in HSE06 than a measured state that grows with H but may be OH's, and 3 to 6% deeper in HISS and DD-PBE0. Five of hydrogen's harmonic wavenumbers in crystalline ZnO and In₂O₃ were 5.3% from measured ones in r²SCAN (root mean square, with the stretches' anharmonicity taken out), which just misses our bar of 5%. HSE06's gap of amorphous InGaZnO₄ is 21% under measured ones, and DD-PBE0's and HISS's are 8 to 9% over.", "cell": {"atoms": "In24 Ga48 O108", "side_Å": 13.1, "film's_density_g/cm³": 5.82}, "site": "cell 4, site 100, an O that was chosen at random, apart from its cell's others", "cell's_gap_eV": {"r²SCAN": 1.86, "HSE06": 2.96, "DD-PBE0": 4.0, "HISS": 3.95, "HSE06, relaxed": 3.01}, "calculated_static_permittivity_in_the_correction": 12.8, "charges": [{"charge": "+1", "starting_structures": "59, of which 7 went to another place or bonding", "hydrogen_is": "a hydroxyl", "hydrogen": [{"nearest_O_Å": 0.994, "next_O_Å": 1.68, "between_those_O_Å": 2.64, "nearest_O's_metals": "Ga at 1.86 Å (4 O), Ga at 1.88 Å (5 O)", "Bader_charge_e": 0.66}], "from_the_chosen_site_Å": 3.3, "film's_change": {"furthest_move": "Ga by 1.54 Å", "move_over_0.5_Å": "2 Ga, 5 O and 1 In", "bonds_broken": "4 Ga–O", "bonds_made": "1 In–O and 5 Ga–O"}, "atoms_within_3.5_Å_xyz": "H 0.00 0.00 0.00; O -0.29 0.95 -0.07; O 0.37 -1.59 -0.40; Ga -1.08 1.60 -1.62; Ga 0.32 2.48 0.84; Ga 1.49 -1.36 -1.90; O -2.14 -0.56 -1.81; Ga 0.73 -2.50 1.24; O 1.35 1.51 2.18; O -0.72 -1.79 2.29; In -1.29 -2.43 -1.53; O 3.07 0.79 -0.18; O 2.50 -1.77 1.28; O 1.85 0.24 -2.79; O -0.39 3.27 -1.07; O -3.35 0.40 0.90", "H's_wavenumbers_cm⁻¹": [3120, 1110, 832], "formation_energy_eV": {"r²SCAN": -1.05, "HSE06": -0.82, "DD-PBE0": -0.38, "HISS": -0.41, "HSE06, relaxed": -0.8}, "of_which_the_images'_correction_in_r²SCAN_eV": 0.11}, {"charge": "0", "searched_without": "any start from the hydroxyl beside trapped electrons, which with one electron may be a form too, and the lowest", "starting_structures": "2, of which 1 trapped their charge elsewhere in the film and 1 gave electrons to the conduction band", "no_form": "r²SCAN found none here, and the hybrids weren't tried."}, {"charge": "−1", "searched_as": "H⁻ on metal", "starting_structures": "45, of which 2 went to another place or bonding and 6 gave electrons to the conduction band", "hydrogen_is": "H on metal", "hydrogen": [{"nearest_O_Å": 2.476, "its_metals": "Ga at 1.63 Å (3 O), In at 1.87 Å (4 O)", "Bader_charge_e": -0.45}], "from_the_chosen_site_Å": 2.35, "film's_change": {"furthest_move": "O by 0.95 Å", "move_over_0.5_Å": "2 O and 1 Ga", "bonds_broken": "1 In–O and 3 Ga–O", "bonds_made": "1 In–O and 1 Ga–O"}, "atoms_within_3.5_Å_xyz": "H 0.00 0.00 0.00; Ga -0.67 1.44 -0.37; In -0.68 -1.10 1.35; O 0.70 -2.37 0.15; O -2.42 0.96 -0.57; O -0.06 1.74 -2.02; O 2.59 0.68 0.68; O 0.03 2.67 0.81; Ga 1.44 -2.00 -1.49; O 0.64 -0.47 2.77; O -2.28 0.05 2.16; O 0.86 -0.92 -2.90; Ga 2.27 0.11 2.40; O -2.25 -2.47 0.93", "H's_wavenumbers_cm⁻¹": [1840, 1085, 580], "highest_filled_Kohn–Sham_level_with_over_8%_on_H,_where_near_or_over_the_valence_edge_eV": {"HISS": -3.67, "HSE06, relaxed": -2.73}, "formation_energy_eV": {"r²SCAN": 1.16, "HSE06": 1.0, "DD-PBE0": 0.55, "HISS": 0.55, "HSE06, relaxed": 0.97}, "of_which_the_images'_correction_in_r²SCAN_eV": 0.09, "a_lower_form_one_hop_away": {"hop": "from H on metal to a hydroxyl", "barrier_in_r²SCAN_eV": 1.2, "formation_energy_eV": {"r²SCAN": 0.4, "HSE06": 0.19, "DD-PBE0": -0.24, "HISS": -0.14, "HSE06, relaxed": 0.15}}, "to_add_for_a_free_energy_eV": {"for its H, against 0.05 bar of H₂": {"100 °C": 0.33}}}, {"charge": "−1", "searched_as": "a hydroxyl beside two trapped electrons", "starting_structures": "101, of which 30 gave electrons to the conduction band and 18 went to another place or bonding", "hydrogen_is": "a hydroxyl", "hydrogen": [{"nearest_O_Å": 0.991, "next_O_Å": 1.56, "between_those_O_Å": 2.55, "nearest_O's_metals": "Ga at 1.92 Å (4 O), Ga at 2.13 Å (5 O), In at 2.42 Å (6 O)", "Bader_charge_e": 0.62}], "trapped_electrons": {"of_the_highest_filled_level": "Ga with 3 O has 21% (and gains 0.58 e), In with 4 O has 19% (and gains 0.61 e)", "closest_of_those_metals": "Ga–In at 2.60 Å, against 3.41 in the perfect film"}, "from_the_chosen_site_Å": 2.61, "film's_change": {"furthest_move": "O by 3.14 Å", "move_over_0.5_Å": "2 O and 2 Ga", "bonds_broken": "2 In–O and 4 Ga–O", "bonds_made": "1 In–O and 3 Ga–O"}, "atoms_within_3.5_Å_xyz": "H 0.00 0.00 0.00; O -0.79 -0.18 -0.57; O 1.26 0.44 0.82; Ga -1.94 1.36 -0.59; Ga -0.23 -1.99 -1.54; O 1.66 -1.39 -1.42; Ga 0.59 -0.02 2.53; Ga 2.56 -0.47 -0.11; O -1.14 -0.40 2.42; In -2.33 -1.20 0.98; O -0.94 -2.65 0.04; In 0.77 2.56 1.04; O -1.35 2.52 0.70; In 0.45 1.79 -2.68; O -3.35 0.35 -0.09; O -1.68 1.83 -2.30; O -0.94 -1.18 -3.10", "H's_wavenumbers_cm⁻¹": [3123, 1213, 922], "trapped_electrons'_Kohn–Sham_level_eV": {"r²SCAN": -0.77, "HSE06": -1.45, "DD-PBE0": -2.39, "HISS": -2.09, "HSE06, relaxed": -1.5}, "formation_energy_eV": {"r²SCAN": 0.86, "HSE06": 0.65, "DD-PBE0": 0.23, "HISS": 0.35, "HSE06, relaxed": 0.62}, "of_which_the_images'_correction_in_r²SCAN_eV": 0.1, "to_add_for_a_free_energy_eV": {"for its H, against 0.05 bar of H₂": {"100 °C": 0.44}}, "relaxed_at_+1,_in_r²SCAN_at_the_lower_cutoff": {"over_the_form_given_at_+1_eV": 1.66, "film's_furthest_atom_from_its_first_place_Å": 3.13}}], "level_(+1/−1)_from_the_conduction_edge_eV": {"r²SCAN": 0.96, "HSE06": 0.74, "DD-PBE0": 0.3, "HISS": 0.38, "HSE06, relaxed": 0.71}, "that_level_with_each_form_at_−1_eV": {"searched as H⁻ on metal": {"r²SCAN": 1.11, "HSE06": 0.91, "DD-PBE0": 0.47, "HISS": 0.48, "HSE06, relaxed": 0.88}, "searched as a hydroxyl beside two trapped electrons": {"r²SCAN": 0.96, "HSE06": 0.74, "DD-PBE0": 0.3, "HISS": 0.38, "HSE06, relaxed": 0.71}}, "that_level_with_the_lower_forms_one_hop_away_eV": {"r²SCAN": 0.73, "HSE06": 0.5, "DD-PBE0": 0.07, "HISS": 0.14, "HSE06, relaxed": 0.47}, "stable_charge_at_the_conduction_edge,_before_any_hop": {"r²SCAN": "+1", "HSE06": "+1", "DD-PBE0": "+1", "HISS": "+1", "HSE06, relaxed": "+1"}, "those_methods_agree_on_it": true, "notes": ["At charge +1, the film doesn't go back once the defect is undone, but in r²SCAN stays 0.23 eV over where it began.", "In the second form at −1, the film doesn't go back once the defect is undone, but in r²SCAN stays 1.61 eV over where it began."], "note_on_the_runs": "A run of rough relaxations has up to four, with the time of all and the steps of the longest.", "run_times": ["rough r²SCAN relaxations of a search, in our DFT code, 29 runs (180 to 181 atoms): 78 to 758 s each on 8 vCPUs (AMD EPYC, Intel Xeon).", "relaxations with a learned potential, and not DFT, 2 runs (181 atoms): 8 to 9 s each on one shared H100.", "rough r²SCAN relaxations of a search, in our DFT code, 31 runs (180 to 181 atoms): 146 to 2,249 s each on 4 vCPUs (AMD EPYC, Intel Xeon).", "r²SCAN relaxation and single point, in our DFT code, 5 runs (180 to 181 atoms): 182 to 537 s each on 8 vCPUs (AMD EPYC, Intel Xeon).", "single points in HSE06, DD-PBE0, HISS, with the search for lower states, in our DFT code, 2 runs (181 atoms): 41 to 44 s each on one H100.", "HSE06 relaxation and single point, in our DFT code, 2 runs (181 atoms): 23 to 34 s each on one H100.", "r²SCAN force constants by finite differences, in our DFT code, 3 runs (181 atoms): 345 to 879 s each on 8 vCPUs (Intel Xeon).", "the molecule H₂ in each method, in our DFT code (2 atoms): 43 s on one H200.", "single points in HSE06, DD-PBE0, HISS, with the search for lower states, in our DFT code (181 atoms): 2,487 s on 16 vCPUs (Intel Xeon).", "HSE06 relaxation and single point, in our DFT code (181 atoms): 797 s on 16 vCPUs (Intel Xeon).", "rough r²SCAN relaxations of a search, in our DFT code (180 atoms): 8 s on one H200.", "r²SCAN relaxation and single point, in our DFT code (180 atoms): 12 s on one H200.", "single points in HSE06, DD-PBE0, HISS, with the search for lower states, in our DFT code (180 atoms): 38 s on one H200.", "HSE06 relaxation and single point, in our DFT code (180 atoms): 19 s on one H200.", "single points in r²SCAN, HSE06, DD-PBE0, HISS, with the search for lower states, in our DFT code (180 atoms): 125 s on one H200.", "single points in HSE06, with the search for lower states, in our DFT code (180 atoms): 38 s on one H200."]}